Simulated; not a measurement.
{"formula": "BaCeCuS4", "space_group": "P2_1/m", "property": "band gap", "method": {"name": "HSE06, without phonons or spin–orbit coupling", "program": "dft", "known_error": "In our tests HSE06 closed several narrow gaps, of up to 0.3 eV, and an optical one of 0.75 eV. A zero can also be false where the real crystal has a lower symmetry."}, "notes": ["The calculation keeps the crystal's symmetry, so it could miss a gap that needs orbitals or charges to order, or atoms to pair.", "The remaining notes are on the crystal's structure and ground state.", "r²SCAN leaves the 4f electron of trivalent Ce at the Fermi level, which can make an insulator a metal. A partly filled 4f shell has several states in r²SCAN, and a calculation can end in one that is up to 0.1 eV per atom above the lowest."], "structure": {"cell": {"a": 6.759, "b": 5.752, "c": 8.657, "beta": 107.29}, "sites": [["Ba", "2e", 0.2392, 0.25, 0.4388], ["Ce", "2e", 0.2349, 0.25, 0.9393], ["Cu", "2e", 0.7382, 0.25, 0.8211], ["S", "2e", 0.9245, 0.25, 0.0843], ["S", "2e", 0.9353, 0.25, 0.649], ["S", "4f", 0.4846, 0.5159, 0.7806]], "relaxed_in": "r²SCAN", "starting_structure": "a calculated one from the Alexandria database"}, "values": {"band_gap_eV": 0.0}, "ground_state": {"method": "r²SCAN", "program": "dft", "energy_above_hull_meV_per_atom": 30, "band_gap_eV": 0.0, "magnetic_order": "none"}, "run_times": {"this_property": ["HSE06 single point with band energies (14 atoms, 48 k-points, bands at 8 k-points): 5.9 min on 16 vCPUs (Intel Xeon).", "HSE06 single point (14 atoms, 48 k-points): 1.9 min on 16 vCPUs (Intel Xeon).", "Together these used 2.1 vCPU-hours."]}}